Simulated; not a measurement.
{"formula": "Be2BrCl3", "space_group": "Cm", "property": "effective masses", "method": {"name": "r²SCAN+rVV10 without spin–orbit coupling or phonons, as the bare bands' conductivity masses, averaged over each edge's carriers at 300 K", "program": "The DFT code and BoltzTraP2 26.3.1", "known_error": "We have no test on bands as narrow as its holes', whose masses depend strongly on the functional, and whose real carriers often hop as small polarons, while in our tests the electrons' masses of 12 semiconductors were 8% off HSE06's."}, "notes": ["A carrier's mass is the harmonic mean over directions.", "The distance to the next band is the least at one k-point, among the states within 0.1 eV of the edge.", "Coordinates of k are in the reciprocal axes of the conventional cell.", "The remaining notes are on the crystal's structure and ground state.", "The gap of a halide in r²SCAN+rVV10 is typically 25 to 35% too narrow, by our tests."], "structure": {"cell": {"a": 11.196, "b": 5.278, "c": 5.258, "beta": 117.31}, "sites": [["Be", "4b", 0, 0.2463, 0], ["Br", "2a", 0.3759, 0, 0.6478], ["Cl", "2a", 0.1111, 0, 0.9007], ["Cl", "2a", 0.6098, 0, 0.3085], ["Cl", "2a", 0.8921, 0, 0.1089]], "relaxed_in": "r²SCAN+rVV10", "starting_structure": "a calculated one from the Open Quantum Materials Database"}, "values": {"electron_mass_mₑ": 0.61, "electron_masses_by_direction_mₑ": {"along b": 0.54, "at 13° from c": 0.6, "at 13° from the normal to the bc plane": 0.73}, "electron_density_of_states_mass_mₑ": 0.61, "effective_density_of_conduction_states_at_300_K_per_cm3": 1.2e+19, "conduction_bottom_at": "Γ", "distance_to_the_next_conduction_band_eV": 0.17, "hole_mass_mₑ": 5.4, "hole_masses_by_direction_mₑ": {"at 18° from c": 4.0, "along b": 5.1, "at 18° from the normal to the bc plane": 8.9}, "hole_density_of_states_mass_mₑ": 6.9, "effective_density_of_valence_states_at_300_K_per_cm3": 4.6e+20, "valence_top_at": "near k = (0.32, 0, 0.39)", "distance_to_the_next_valence_band_eV": 0.38}, "ground_state": {"method": "r²SCAN+rVV10", "program": "dft", "energy_above_hull_meV_per_atom": 14, "magnetic_order": "none"}, "run_times": {"this_property": ["r²SCAN+rVV10 single point with band energies, 2 runs (6 atoms, 72 k-points): 5 s (bands at 1 k-point) and 7 s (bands at 121 k-points) on 4 vCPUs (AMD EPYC).", "r²SCAN+rVV10 single point with band energies, 4 runs (6 atoms, 72 k-points): from 6 s (bands at 175 k-points) to 9 s (bands at 320 k-points) on 16 vCPUs (AMD EPYC), summing to 30 s.", "BoltzTraP2, band interpolation and Boltzmann transport (6 atoms, 4 bands, 543 irreducible k-points): 9 s on 4 vCPUs (Intel Xeon).", "Together these used 9.4 vCPU-minutes."]}}